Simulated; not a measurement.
{"series": "Guests put into the same voids of amorphous Ta₅₀N₃₂O₁₈, in which only the guest changes", "guest": "B", "host": "amorphous Ta₅₀N₃₂O₁₈", "what": "One extra B atom, put in turn into each cell's roomiest void and the roomiest that lies 4.5 Å or more from that, and the lowest way that was found out of the place in which it comes to rest. That can be the site of a host atom, which it has pushed away. These are single hops, often uphill or with neighbours moving too, and not a path across the film.", "method": "Plane-wave PAW DFT in our DFT code, in neutral cells at the host's own lattice, with a Gaussian smearing of 0.1 eV and no vibrational terms. r²SCAN relaxed the atoms to about 0.025 eV/Å, and ran climbing-image elastic bands to 0.06, at the one k-point (¼, ¼, ¼) and without the program's default test that a top has only one unstable direction. Its energies are single points with a search for lower electronic states, on a shifted 2×2×2 mesh, with a smooth cutoff centred on 540 eV, and are extrapolated to no smearing. PBEsol and RPBE have the same structures, scaled to the host's volume in that functional, with no relaxation or search of their own, so a very low barrier can come out negative. They start from r²SCAN's state, or for a foreign guest from V to Ni afresh, with a moment on it.", "search": "The learned potential PET-MAD-S 1.6 let the guest fall, up to six times, to any lower state that it found within 2 Å or behind a barrier under 0.3 eV. It then pulled it in up to 16 directions until it rested in a well 2 Å or more away, and relaxed up to six of those paths. r²SCAN ran up to four of the lowest. From r²SCAN's start, another learned potential then made bands to up to 32 points around the guest, and r²SCAN ran up to three of the lowest. Where r²SCAN met a lower start, both searches proposed again from there, for up to six rounds in all. r²SCAN's lowest band from the last start that moves the guest 1.8 Å or more is given, with any that ends in a well preferred.", "definitions": "The solution energy is the cell's with the guest, less the host's and that of an atom of the guest's element. Where the host relaxed to a lower state once the guest was taken out, that state is the reference (host_settled_by_eV). The barrier is the path's top over its start, and the top over the element is the sum of those two. Any settling of the glass along the path counts in its top and end. An element's reference is its crystal, relaxed in each functional: α-rhombohedral B. A rate is (kT/h) exp(−barrier/kT), with that prefactor assumed, for a guest that is already at the start. It ignores the hop back, and so is no rate of diffusion. Neighbours lie within 0.45 Å of the sum of the two covalent radii. Charges and volumes are Bader's, and are null where the program warned of unstable basins at or beside the guest, and for Be, whose charges proved erratic. Moments are Hirshfeld's, and in a host that is otherwise no magnet a small one on the cell alone may be an artefact. atoms_near lists those within 3.6 Å of the guest, by their x, y and z from it in Å. band is at the one k-point, and gives each image's distance of the guest from its start in Å, and its energy in eV. Of the other bands, an unfinished one was usually stopped as too high, so its top is no saddle, and one to no well ends under 0.05 eV below its top. band's_warnings are the program's own codes. estimated_change_at_a_relaxed_volume_eV comes from the pressures and the bulk modulus, and isn't included in any value.", "lab_check": "This missed its check. It rests on three loose measurements of Cu's activation energy, with a mark of 25% on average. The last probably includes the energy of solution, and our mean top over the element is 58% under it. We found no value that we could use for amorphous Ta–N, Ta–Si–N, Ti–Si–N, W–N or a carbide. In 32 scored cases in metallic glasses the same barrier was on average 53% off, and too low in all. So these single hops' barriers and rates shouldn't be taken for those of long-range diffusion. No solution energy was checked.", "known_errors": "Sites differ, so in nitrides and carbides a case's mean solution energy has a standard error of about 0.24 eV (34% of its typical size), and its mean barrier one of 0.23 eV (18%). In other hosts those are 0.16 eV (26%) and 0.18 eV (16%). A missed path leaves a barrier too high, and a missed site leaves a solution energy too high and usually its barrier too low. A settling of the glass that no run exposed counts as binding, and leaves a solution energy too low. The later rounds of the search lowered the first round's top by over 0.1 eV in 161 of 791 voids. In 5% of hops the motion across the top is chiefly the host's, so the barrier of the guest's own step may differ. In 15 cases, a search twice as hard from another seed moved 90 solution energies by a mean of 0.24 eV (31% of their mean size): 22 down and 14 up by over 0.1 eV, and at worst by 2.0. It moved 88 barriers by a mean of 0.29 eV (22% of their mean size): 22 down and 24 up by over 0.1 eV, and at worst by 2.5. It moved those 15 cases' mean barriers by a mean of 0.16 eV (12% of their mean size). Going from the one k-point to the mesh moved 1309 barriers of voids and vacancies by a mean of 0.05 eV (5% of their mean size), and a 3×3×3 mesh then moved 16 voids' barriers by a mean of 0.02 eV (1% of their mean size). VASP's r²SCAN, on the same structures, differed from 23 barriers by a mean of 0.005 eV (0.5% of their mean size). The test of a top's order left 13 voids' barriers unchanged, 12 of them in metallic glasses. Three more, in trial cells of nitrides, gave no comparison, as the repeat found a lower start. No larger cell was tried.", "the_host": {"cells": "3 periodic cells with no surface, chosen from four or five for a low energy and no strong Bragg peak, though so small a cell can be partly ordered or demixed. Learned potentials quenched them from the melt (NEP89, under 1 GPa, at about 100 and 600 K/ps; PET-MAD-S 1.6 at about 300 K/ps), with springs to keep hot anions from pairing. The learned PET-MAD-S 1.6 annealed each briefly and kept whichever of 410 or more local disturbances, swaps of unlike atoms among them, lowered it, and r²SCAN relaxed it to about zero stress. Such a glass can still settle further, and a deposited film can be more porous, less pure or crystalline.", "atoms_in_a_cell": {"N": 36, "O": 20, "Ta": 56}, "in_r²SCAN_without_spin": {"density_g_cm3": 13.16, "one_cell's_rough_bulk_modulus_GPa": 230, "states_at_the_Fermi_level_per_eV_and_atom": 0.28, "mean_Bader_charges_e": {"N": -1.71, "O": -1.29, "Ta": 1.56}}}, "over_the_voids": {"solution_energy_eV": {"count": 6, "mean": {"r²SCAN": 0.16, "PBEsol": 0.09, "RPBE": 0.35}, "r²SCAN's_range": [-0.75, 1.3], "r²SCAN's_standard_error": 0.38, "methods'_agreement_beyond_0.05_eV": {"on_each_member's_sign": {"agree": 6, "disagree": 0}, "on_each_pair's_order": {"agree": 12, "disagree": 1, "too_close_to_tell": 2}}}, "barrier_eV": {"count": 6, "mean": {"r²SCAN": 1.22, "PBEsol": 1.13, "RPBE": 1.04}, "r²SCAN's_range": [0.66], "r²SCAN's_standard_error": 0.21, "methods'_agreement_beyond_0.05_eV": {"on_each_member's_sign": {"agree": 6, "disagree": 0}, "on_each_pair's_order": {"agree": 12, "disagree": 2, "too_close_to_tell": 1}}}, "top_over_the_element_eV": {"count": 6, "mean": {"PBEsol": 1.21}, "r²SCAN's_range": [2.04], "r²SCAN's_standard_error": 0.25, "methods'_agreement_beyond_0.05_eV": {"on_each_member's_sign": {"agree": 6, "disagree": 0}, "on_each_pair's_order": {"agree": 12, "disagree": 0, "too_close_to_tell": 3}}}}, "voids": [{"cell": 1, "solution_energy_eV": {"r²SCAN": 1.3, "PBEsol": 1.21}, "barrier_eV": {"r²SCAN": 0.74, "PBEsol": 0.63, "RPBE": 0.7}, "top_over_the_element_eV": {"r²SCAN": 2.04, "PBEsol": 1.84, "RPBE": 2.08}, "end_over_start_eV": {"r²SCAN": 0.5, "PBEsol": 0.4, "RPBE": 0.49}, "log10_of_the_hop's_rate_per_s": {"100 °C": {"r²SCAN": 2.8, "PBEsol": 4.4, "RPBE": 3.5, "spread": 1.6}, "400 °C": {"r²SCAN": 7.6, "PBEsol": 8.4, "RPBE": 7.9, "spread": 0.8}}, "in_r²SCAN": {"start's_distance_from_the_void_Å": 1.8, "at_the_start": {"neighbours": {"N": {"count": 1, "shortest_Å": 1.49, "mean_Å": 1.49}, "Ta": {"count": 5, "shortest_Å": 2.09, "mean_Å": 2.38}}, "charge_e": -0.31, "volume_Å³": 10.9, "moment_μB": 0.0}, "host_atoms_displaced_over_1_Å_at_the_start": {}, "rise_in_the_cell's_pressure_on_insertion_GPa": 0.31, "estimated_change_at_a_relaxed_volume_eV": {"solution_energy": 0.0, "barrier": 0.0}, "at_the_top": {"neighbours": {"O": {"count": 1, "shortest_Å": 1.43, "mean_Å": 1.43}, "Ta": {"count": 4, "shortest_Å": 2.37, "mean_Å": 2.59}}, "charge_e": 0.32, "volume_Å³": 8.6, "moment_μB": 0.0}, "moving_most_across_the_top": "the guest", "at_the_end": {"neighbours": {"O": {"count": 2, "shortest_Å": 1.48, "mean_Å": 1.51}, "Ta": {"count": 4, "shortest_Å": 2.35, "mean_Å": 2.51}}, "charge_e": 0.63, "volume_Å³": 8.0, "moment_μB": 0.0}, "jump_Å": 2.06, "neighbours_left_behind": 4, "other_atoms_that_moved_over_1_Å": [], "band": [[0.0, 0.0], [0.3, 0.7], [0.7, 0.37], [1.1, 0.18], [1.8, 0.28], [1.8, 0.81], [2.1, 0.53]], "other_bands'_tops_eV": ["1.00", "1.10", "1.12 (unfinished)", "1.16 (unfinished)", "1.17 (unfinished)"], "moved_with_spin": false, "rise_in_the_cell's_pressure_from_start_to_top_GPa": -0.15}}, {"cell": 1, "doubts": ["Some of these results are doubtful; see the notes after them."], "solution_energy_eV": {"r²SCAN": -0.75, "PBEsol": -0.69, "RPBE": -0.38}, "end_over_start_eV": {"PBEsol": 1.97, "RPBE": 1.41}, "log10_of_the_hop's_rate_per_s": {"100 °C": {"r²SCAN": -13.9, "PBEsol": -16.2, "RPBE": -9.4, "spread": 6.8}, "400 °C": {"r²SCAN": -1.7, "PBEsol": -3.0, "RPBE": 0.8, "spread": 3.8}}, "host_settled_by_eV": {"r²SCAN": 1.14}, "in_r²SCAN": {"start's_distance_from_the_void_Å": 2.9, "at_the_start": {"neighbours": {"O": {"count": 4, "shortest_Å": 1.42, "mean_Å": 1.48}, "Ta": {"count": 2, "shortest_Å": 2.67, "mean_Å": 2.75}}, "charge_e": 2.45, "volume_Å³": 1.2, "moment_μB": 0.0}, "host_atoms_displaced_over_1_Å_at_the_start": {"O": 1, "Ta": 2}, "rise_in_the_cell's_pressure_on_insertion_GPa": 0.11, "estimated_change_at_a_relaxed_volume_eV": {"solution_energy": 0.0, "barrier": -0.12}, "at_the_top": {"neighbours": {"N": {"count": 1, "shortest_Å": 1.49, "mean_Å": 1.49}, "O": {"count": 2, "shortest_Å": 1.4, "mean_Å": 1.4}, "Ta": {"count": 5, "shortest_Å": 2.67, "mean_Å": 2.85}}, "charge_e": 2.36, "volume_Å³": 1.5, "moment_μB": 0.0, "atoms_near": "O 0.37 1.05 -0.84; O -1.26 -0.23 0.60; N 1.11 -0.08 0.98; O 0.07 -1.28 -1.51; Ta 2.04 1.70 0.29; N -0.39 2.22 1.45; O -2.01 1.16 -1.56; Ta 0.27 0.70 2.72; Ta -0.76 2.68 -0.59; N 0.88 -2.66 0.79; Ta -0.57 -2.83 -0.57; Ta 2.54 -1.48 0.42; N 3.04 0.22 -0.74; Ta -2.78 -0.36 1.80; N -2.48 -2.57 -0.30"}, "moving_most_across_the_top": "O, 2.0 Å from the guest", "at_the_end": {"neighbours": {"N": {"count": 1, "shortest_Å": 1.47, "mean_Å": 1.47}, "O": {"count": 2, "shortest_Å": 1.36, "mean_Å": 1.37}, "Ta": {"count": 3, "shortest_Å": 2.59, "mean_Å": 2.66}}, "charge_e": 2.36, "volume_Å³": 1.5, "moment_μB": 0.0}, "jump_Å": 2.26, "neighbours_left_behind": 4, "other_atoms_that_moved_over_1_Å": ["N 1.0", "Ta 1.0"], "band": [[0.0, 0.0], [0.4, 0.2], [0.8, 0.35], [1.1, 0.14], [1.4, 0.81], [1.6, 1.74], [1.9, 1.43], [1.8, 1.79], [1.8, 1.9], [2.0, 2.06], [2.3, 1.84]], "other_bands'_tops_eV": ["2.20", "2.20", "2.34", "2.52 (unfinished)", "2.64 (unfinished)", "2.34 (unfinished)"], "moved_with_spin": false, "rise_in_the_cell's_pressure_from_start_to_top_GPa": 1.94}, "notes_on_the_results": {"doubts": ["The host settled by 1.1 eV around this guest, so its cell is no longer quite the one that other guests met."]}}, {"cell": 2, "doubts": ["Some of these results are doubtful; see the notes after them."], "solution_energy_eV": {"r²SCAN": -0.71, "PBEsol": -0.65, "RPBE": -0.57}, "end_over_start_eV": {"PBEsol": 0.54, "RPBE": 0.97}, "log10_of_the_hop's_rate_per_s": {"100 °C": {"r²SCAN": -1.8, "PBEsol": 2.5, "RPBE": -0.3, "spread": 4.3}, "400 °C": {"r²SCAN": 5.0, "PBEsol": 7.4, "RPBE": 5.8, "spread": 2.4}}, "host_settled_by_eV": {"r²SCAN": 0.39}, "in_r²SCAN": {"start's_distance_from_the_void_Å": 1.7, "at_the_start": {"neighbours": {"Ta": {"count": 5, "shortest_Å": 2.15, "mean_Å": 2.21}}, "charge_e": -1.51, "volume_Å³": 14.1, "moment_μB": 0.0, "atoms_near": "Ta 0.32 -0.24 2.11; Ta -1.24 -1.75 -0.21; Ta 1.52 1.58 0.08; Ta 1.72 -1.37 -0.36; Ta -0.18 0.21 -2.29; O 1.04 1.52 1.96; O -1.76 1.40 -1.52; N 1.58 -1.24 -2.36; N 0.42 -3.10 -0.36; O 3.13 0.06 0.32; O 0.35 3.16 -0.09; O -2.40 -1.74 1.49; O -2.97 -1.14 -1.12"}, "host_atoms_displaced_over_1_Å_at_the_start": {"N": 2, "Ta": 2}, "rise_in_the_cell's_pressure_on_insertion_GPa": 0.62, "estimated_change_at_a_relaxed_volume_eV": {"solution_energy": 0.01, "barrier": 0.0}, "at_the_top": {"neighbours": {"N": {"count": 1, "shortest_Å": 1.47, "mean_Å": 1.47}, "Ta": {"count": 4, "shortest_Å": 2.18, "mean_Å": 2.27}}, "charge_e": -0.21, "volume_Å³": 9.4, "moment_μB": 0.0}, "moving_most_across_the_top": "the guest", "at_the_end": {"neighbours": {"N": {"count": 2, "shortest_Å": 1.57, "mean_Å": 1.6}, "Ta": {"count": 6, "shortest_Å": 2.3, "mean_Å": 2.53}}, "charge_e": 0.41, "volume_Å³": 7.3, "moment_μB": 0.0}, "jump_Å": 3.27, "neighbours_left_behind": 2, "other_atoms_that_moved_over_1_Å": ["O 1.4"], "band": [[0.0, 0.0], [0.1, 0.76], [0.3, 0.96], [0.8, 0.9], [1.0, 0.89], [1.6, 0.91], [1.9, 0.65], [2.0, 0.82], [2.5, 1.11], [3.0, 0.89], [3.3, 0.98]], "band's_warnings": ["neb_end_point"], "other_bands'_tops_eV": ["1.88", "1.78 (unfinished)", "1.97 (unfinished)", "2.20 (unfinished)", "2.53 (unfinished)", "2.58 (unfinished)"], "moved_with_spin": false, "rise_in_the_cell's_pressure_from_start_to_top_GPa": 0.04}, "notes_on_the_results": {"doubts": ["The host settled by 0.4 eV around this guest, so its cell is no longer quite the one that other guests met."]}}, {"cell": 2, "solution_energy_eV": {"r²SCAN": 1.0, "PBEsol": 0.73, "RPBE": 1.05}, "barrier_eV": {"r²SCAN": 0.66, "PBEsol": 0.77, "RPBE": 0.52}, "top_over_the_element_eV": {"r²SCAN": 1.66, "PBEsol": 1.5, "RPBE": 1.58}, "end_over_start_eV": {"r²SCAN": -1.89, "PBEsol": -1.83, "RPBE": -1.87}, "log10_of_the_hop's_rate_per_s": {"100 °C": {"r²SCAN": 4.0, "PBEsol": 2.5, "RPBE": 5.8, "spread": 3.3}, "400 °C": {"r²SCAN": 8.2, "PBEsol": 7.4, "RPBE": 9.2, "spread": 1.8}}, "in_r²SCAN": {"start's_distance_from_the_void_Å": 1.6, "at_the_start": {"neighbours": {"N": {"count": 1, "shortest_Å": 1.5, "mean_Å": 1.5}, "O": {"count": 1, "shortest_Å": 1.57, "mean_Å": 1.57}, "Ta": {"count": 5, "shortest_Å": 2.27, "mean_Å": 2.44}}, "charge_e": 0.54, "volume_Å³": 6.3, "moment_μB": 0.0, "atoms_near": "N -0.17 1.49 0.15; O 0.24 -0.96 1.22; Ta -1.34 -1.82 0.15; Ta -2.12 0.84 0.12; Ta 1.15 -0.77 -1.96; O 2.31 -0.71 -0.12; Ta 1.86 1.50 -0.44; Ta -0.27 1.87 -2.05; N -0.73 0.04 -2.90; O -2.34 -0.35 1.83; Ta 1.60 -2.47 0.65; N 1.85 2.34 1.83; N -2.27 2.32 -1.45; O 1.87 0.14 3.04"}, "host_atoms_displaced_over_1_Å_at_the_start": {}, "rise_in_the_cell's_pressure_on_insertion_GPa": -0.06, "estimated_change_at_a_relaxed_volume_eV": {"solution_energy": 0.0, "barrier": -0.01}, "at_the_top": {"neighbours": {"N": {"count": 1, "shortest_Å": 1.94, "mean_Å": 1.94}, "Ta": {"count": 5, "shortest_Å": 2.13, "mean_Å": 2.31}}, "charge_e": -0.68, "volume_Å³": 9.4, "moment_μB": 0.0}, "moving_most_across_the_top": "the guest", "at_the_end": {"neighbours": {"N": {"count": 1, "shortest_Å": 1.52, "mean_Å": 1.52}, "Ta": {"count": 7, "shortest_Å": 2.24, "mean_Å": 2.42}}, "charge_e": -0.6, "volume_Å³": 9.4, "moment_μB": 0.0}, "jump_Å": 2.17, "neighbours_left_behind": 3, "other_atoms_that_moved_over_1_Å": [], "band": [[0.0, 0.0], [0.5, -0.04], [0.6, 0.04], [1.0, 0.68], [1.6, -0.51], [2.1, -1.83], [2.2, -1.91]], "band's_warnings": ["neb_end_point"], "other_bands'_tops_eV": ["0.69", "0.69", "0.81", "1.10 (unfinished)", "2.29 (unfinished)"], "moved_with_spin": false, "rise_in_the_cell's_pressure_from_start_to_top_GPa": 0.76}}, {"cell": 3, "solution_energy_eV": {"r²SCAN": -0.52, "PBEsol": -0.7, "RPBE": -0.3}, "barrier_eV": {"r²SCAN": 1.66, "PBEsol": 1.54, "RPBE": 1.53}, "top_over_the_element_eV": {"r²SCAN": 1.14, "PBEsol": 0.83}, "end_over_start_eV": {"PBEsol": 0.92, "RPBE": 0.95}, "log10_of_the_hop's_rate_per_s": {"100 °C": {"r²SCAN": -9.5, "PBEsol": -7.9, "RPBE": -7.8, "spread": 1.7}, "400 °C": {"r²SCAN": 0.7, "PBEsol": 1.6, "RPBE": 1.7, "spread": 1.0}}, "in_r²SCAN": {"start's_distance_from_the_void_Å": 2.5, "at_the_start": {"neighbours": {"N": {"count": 2, "shortest_Å": 1.5, "mean_Å": 1.51}, "O": {"count": 1, "shortest_Å": 1.34, "mean_Å": 1.34}, "Ta": {"count": 2, "shortest_Å": 2.57, "mean_Å": 2.7}}, "charge_e": 2.3, "volume_Å³": 1.8, "moment_μB": 0.0}, "host_atoms_displaced_over_1_Å_at_the_start": {"O": 2, "Ta": 1}, "rise_in_the_cell's_pressure_on_insertion_GPa": -0.78, "estimated_change_at_a_relaxed_volume_eV": {"solution_energy": -0.01, "barrier": 0.0}, "at_the_top": {"neighbours": {"N": {"count": 1, "shortest_Å": 1.99, "mean_Å": 1.99}, "O": {"count": 2, "shortest_Å": 1.33, "mean_Å": 1.37}, "Ta": {"count": 2, "shortest_Å": 2.43, "mean_Å": 2.67}}, "charge_e": 1.78, "volume_Å³": 3.7, "moment_μB": 0.0}, "moving_most_across_the_top": "the guest", "at_the_end": {"neighbours": {"O": {"count": 2, "shortest_Å": 1.37, "mean_Å": 1.4}, "Ta": {"count": 4, "shortest_Å": 2.56, "mean_Å": 2.62}}, "charge_e": 1.03, "volume_Å³": 6.7, "moment_μB": 0.0}, "jump_Å": 2.84, "neighbours_left_behind": 4, "other_atoms_that_moved_over_1_Å": ["O 1.5"], "band": [[0.0, 0.0], [0.2, 0.22], [0.6, 1.23], [0.7, 0.81], [0.7, 0.91], [1.0, 1.06], [1.4, 1.67], [1.8, 1.46], [2.1, 1.47], [2.6, 1.49], [2.8, 1.0]], "other_bands'_tops_eV": ["1.87 (unfinished)", "1.96 (unfinished)", "2.05 (unfinished)", "2.16 (unfinished)", "2.05 (unfinished)"], "moved_with_spin": false, "rise_in_the_cell's_pressure_from_start_to_top_GPa": 0.05}}, {"cell": 3, "solution_energy_eV": {"r²SCAN": 0.66, "PBEsol": 0.62, "RPBE": 0.89}, "barrier_eV": {"r²SCAN": 1.2, "PBEsol": 0.91, "RPBE": 0.89}, "top_over_the_element_eV": {"r²SCAN": 1.86, "PBEsol": 1.53, "RPBE": 1.78}, "end_over_start_eV": {"r²SCAN": -0.2, "PBEsol": -0.22, "RPBE": -0.3}, "log10_of_the_hop's_rate_per_s": {"100 °C": {"r²SCAN": -3.3, "PBEsol": 0.6, "RPBE": 0.9, "spread": 4.2}, "400 °C": {"r²SCAN": 4.2, "PBEsol": 6.3, "RPBE": 6.5, "spread": 2.3}}, "in_r²SCAN": {"start's_distance_from_the_void_Å": 1.8, "at_the_start": {"neighbours": {"N": {"count": 1, "shortest_Å": 1.43, "mean_Å": 1.43}, "Ta": {"count": 4, "shortest_Å": 2.29, "mean_Å": 2.45}}, "charge_e": 0.09, "volume_Å³": 10.5, "moment_μB": 0.0}, "host_atoms_displaced_over_1_Å_at_the_start": {"N": 1, "Ta": 1}, "rise_in_the_cell's_pressure_on_insertion_GPa": -0.05, "estimated_change_at_a_relaxed_volume_eV": {"solution_energy": 0.0, "barrier": 0.0}, "at_the_top": {"neighbours": {"N": {"count": 1, "shortest_Å": 1.93, "mean_Å": 1.93}, "Ta": {"count": 5, "shortest_Å": 2.16, "mean_Å": 2.37}}, "charge_e": -0.62, "volume_Å³": 9.8, "moment_μB": 0.0}, "moving_most_across_the_top": "the guest", "at_the_end": {"neighbours": {"N": {"count": 1, "shortest_Å": 1.47, "mean_Å": 1.47}, "Ta": {"count": 7, "shortest_Å": 2.14, "mean_Å": 2.55}}, "charge_e": -0.23, "volume_Å³": 9.5, "moment_μB": 0.0}, "jump_Å": 2.48, "neighbours_left_behind": 3, "other_atoms_that_moved_over_1_Å": [], "band": [[0.0, 0.0], [0.3, 0.25], [0.9, 0.67], [1.1, 0.71], [1.1, 0.69], [0.5, 0.42], [0.9, 0.66], [1.3, 0.84], [1.8], [2.3, 0.29], [2.5, -0.09]], "other_bands'_tops_eV": ["1.39", "1.39", "1.39", "1.48", "1.51 (unfinished)", "1.96 (unfinished)"], "moved_with_spin": false, "rise_in_the_cell's_pressure_from_start_to_top_GPa": 0.5}}], "run_times": ["a search for paths on the learned potential PET-MAD-S 1.6 (113 atoms): 6,155 s on 16 vCPUs (AMD EPYC).", "r²SCAN relaxations and elastic bands in our DFT code, for a guest in a void, 22 runs (113 atoms): 63 to 278 s each on one H100.", "searches for saddles and their ends with a learned potential, and not DFT, 12 runs (113 atoms): 139 to 272 s each on one shared H100.", "searches for lower electronic states, and single points in r²SCAN, PBEsol and RPBE, in our DFT code, 9 runs (112 to 113 atoms): 52 to 160 s each on one H100.", "a search for paths on the learned potential PET-MAD-S 1.6, 4 runs (113 atoms): 1,494 to 3,485 s each on 4 vCPUs (AMD EPYC).", "r²SCAN relaxation of an element's crystal in our DFT code (12 atoms): 24 s on 8 vCPUs (Intel Xeon).", "PBEsol relaxation of an element's crystal in our DFT code (12 atoms): 18 s on 8 vCPUs (Intel Xeon).", "RPBE relaxation of an element's crystal in our DFT code (12 atoms): 14 s on 8 vCPUs (AMD EPYC).", "searches for lower electronic states, and single points in r²SCAN, PBEsol and RPBE, in our DFT code, 2 runs (112 atoms): 53 to 59 s each on one H200."]}